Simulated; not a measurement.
{"formula": "Fe4Rh5Pt", "space_group": "P4/mmm", "property": "plasma frequency and Fermi velocity", "method": {"name": "r²SCAN", "program": "The DFT code and BoltzTraP2 26.3.1", "known_error": "In our tests on 28 metals, its plasma frequencies missed the measured ones by 13% in the median and were mostly too high, most of all in the magnets Fe and FeSn, at 1.7 and 2.6 times the measured."}, "notes": ["BoltzTraP2 interpolated the bands from 366 irreducible k-points. The sums over the Fermi surface are at 300 K, without spin–orbit coupling. The plasma frequency is Drude's, unscreened. All electrons are taken to have one mean free path λ, which isn't calculated. Correlations that make electrons heavier are left out.", "These are the figures of the magnetic order that is given, and can change much with that order.", "The remaining notes are on the crystal's structure and ground state.", "r²SCAN puts the magnetic metals Cr, Fe and Co too low in energy beside many of their compounds, so one that has been made can seem unstable, most of all where that element is among its competing phases.", "The magnetic orders were compared without spin–orbit coupling, which is strong on Rh, and can change which is lowest.", "r²SCAN can give a metal moments that are too large, or that the real one lacks, and can choose the wrong order."], "caution": "The crystal's structure or ground state is in some doubt; see the notes after the results.", "values": {"plasma_frequency_eV": 5.08, "rms_fermi_velocity_1e5_m_per_s": 5.08, "resistivity_times_mean_free_path_1e-16_ohm_m2": 12.8, "lowest_plasma_frequency_eV": 3.86, "highest_plasma_frequency_eV": 5.59, "resistivity_times_mean_free_path_along_best_axis_1e-16_ohm_m2": 9.86, "resistivity_times_mean_free_path_along_worst_axis_1e-16_ohm_m2": 31.8, "spin_polarisation_of_current_percent": 52}, "structure": {"cell": {"a": 2.969, "c": 15.566}, "sites": [["Fe", "2g", 0, 0, 0.0976], ["Fe", "2g", 0, 0, 0.2932], ["Rh", "1c", 0.5, 0.5, 0], ["Rh", "2h", 0.5, 0.5, 0.1929], ["Rh", "2h", 0.5, 0.5, 0.3815], ["Pt", "1b", 0, 0, 0.5]], "relaxed_in": "r²SCAN", "starting_structure": "a calculated one from the Alexandria database"}, "ground_state": {"method": "r²SCAN", "program": "dft", "energy_above_hull_meV_per_atom": 41, "magnetic_order": "ferromagnetic"}, "notes_on_the_results": {"notes": ["The plasma frequency is 5.59 eV in the ab plane and 3.86 along c, with a root mean square of 5.08.", "The resistivity times λ is 9.86 × 10⁻¹⁶ Ω m² in the ab plane and 31.8 along c, with a harmonic mean of 12.8.", "The mean plasma frequency is 4.43 eV for the majority spin and 2.48 eV for the minority spin, which add in squares. In these sums the two spins have 0.10 and 0.42 states per eV and atom, with root-mean-square velocities of 10.1 and 2.76 × 10⁵ m/s. With one relaxation time, the current's spin polarisation is 52%, in favour of the majority spin.", "The remaining notes are on the crystal's structure and ground state.", "The crystal's relaxation moved far from the starting structure."]}, "run_times": {"this_property": ["r²SCAN single point with band energies, 5 runs (10 atoms, 676 k-points, spin-polarised): from 22 s (bands at 63 k-points) to 54 s (bands at 320 k-points) on 16 vCPUs, summing to 2.6 min.", "BoltzTraP2, band interpolation and Boltzmann transport, 3 runs (10 atoms, 20 bands): from 27 s (156 irreducible k-points) to 39 s (366 irreducible k-points) on 4 vCPUs (AMD EPYC), summing to 1.7 min.", "Together these used 49 vCPU-minutes."]}}